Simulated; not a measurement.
{"material": "amorphous SiO₂/largely crystalline HfO₂ with an oxide layer of Th, at 10.9×10¹⁴ cations/cm²", "family": "thinner and thicker dipole layers between amorphous silica and largely crystalline hafnia", "design": {"dopant": "Th", "codopant": null, "share": 50, "cations": 12}, "added_cations_1e14_per_cm2": {"Th": 10.88}, "method": "Learned potentials made this structure. NEP89 quenched the two films, and PET-MAD relaxed them, and then, with every mass set to 25 u, melted the middle of the stack at 5000 K, held it at 3200 K for 4.5 ps, cooled it to 1400 K in 9 ps and then to 100 K, and relaxed it. r²SCAN at 500 eV (PAW, Γ point, dipole correction) then relaxed it for up to 12 steps, towards 0.12 eV/Å. Atoms tagged 0 stayed where the potentials put them, and those tagged 2 moved as one body. The undoped stacks' and crystalline oxides' values were calculated beforehand in the DFT code, with the same PAW files. A threshold shift is the vacuum step of a blank, which is the same stack with a layer of HfO₂, less this stack's. The blank's layer has as many cations as this one. What HSE06 adds to the blank is taken from a blank with eight. No cell was tested for whether bonds still join the silica to the hafnia.", "check_against_measurements": "At this dose the method failed its check. With La, Al and Y, mean shifts from the blank were 0.37 V off, where predicting no shift gives 0.29, though the three came out in the measured order. From the stack with no layer, which wasn't the check's zero, they were 0.20 V off. The measured values were interpolated or scaled from other doses, and the other elements and quantities are unchecked at this one. No measured shift was compared for Th.", "limits": "There is no silicon channel, gate metal or fixed charge, and the layer was put at the interface by hand. The potentials have no explicit long-range electrostatics. PET-MAD's energies favour large dipoles more than r²SCAN's do, so it probably exaggerates differences between layers. The slab's free faces can set its gap. The melt's height is fixed by an assumed volume for each oxide, which the added thickness mostly repeats.", "note": "This is one small glass. Its step scatters from glass to glass by 0.6 to 1.2 V, depending on the layer, so only the mean of many is a prediction. A state's shares are as the DFT code divides it among the atoms, and another division would give other shares.", "zero_of_the_shifts": "The blank only adds HfO₂ to HfO₂, which should shift nothing, yet its vacuum step lies 0.41 ± 0.05 V from that of the stack with no layer, for an unknown cause. So the zero of these shifts is unsure by about that much, and those from the blank were mostly more negative than the measured ones.", "threshold_shift_of_all_cells_V": {"mean": -0.515, "standard_error": 0.069, "cells": 127, "mean_from_the_stack_with_no_layer": -0.105}, "r2SCAN": {"vacuum_step_hafnia_less_silica_eV": -1.444, "slab_gap_eV": 4.103, "highest_filled_state_shares": {"O": 0.92, "Si": 0.0, "Hf": 0.02, "Th": 0.06}, "lowest_empty_state_shares": {"O": 0.46, "Si": 0.02, "Hf": 0.02, "Th": 0.5}, "threshold_shift_V": -0.014, "largest_force_left_eV_per_angstrom": 0.066, "dopants": {"Th": {"effective_coordination_number": 5.72, "oxygen_bond_angstrom": 2.342, "share_of_its_oxygens_on_Si": 0.44, "share_of_its_oxygens_on_Hf": 0.37}}, "Si_O_Si_bridges": 38, "oxygens_on_one_Si": 20, "O_O_bonds": 0}, "structure_from_the_learned_potentials": {"cell_angstrom": [10.5, 10.5, 31.0], "elements": "O O O O O O O O O Si O O Si Si O Si Si Si O O O O O O O Si O O O O O Si O O O O O O O O O O Si Si Si O Si O O O Si O O O Si Si O O Si Si Si O Si O Si Si O O Si O Si Si O Hf O O O O O O O Hf Hf O O O Hf Hf O Hf O O O Hf Hf O Hf O O O Hf O O O O O O Hf O O O O Hf O O Hf O Hf Hf O O O O Hf O Hf O O O O O Hf O Hf Hf O Hf Hf O Hf O Hf O O Th O Th O O Th O O O Th O Th O O O O O O Th O O O Th O Th O O O O Th Th Th Th O O O", "tags": "100100010010101110101101110110001101111000110010000000101110111110110000222121121221112121122211111112121211212221111122122112111222221221222122111111111111111111111111111111111111", "positions_angstrom": [[5.339, 3.803, 10.433], [7.977, 2.748, 6.687], [0.426, 9.484, 7.269], [2.636, 3.859, 12.154], [2.584, 2.646, 5.559], [4.185, 0.449, 6.02], [9.515, 9.741, 5.082], [1.733, 5.604, 9.748], [2.039, 4.202, 7.586], [7.746, 1.691, 7.882], [0.185, 3.336, 11.6], [6.371, 1.012, 7.426], [2.57, 0.79, 9.281], [0.568, 9.525, 5.643], [4.862, 9.175, 18.009], [5.332, 5.12, 9.425], [1.509, 10.414, 13.168], [9.56, 9.828, 8.057], [4.144, 0.453, 9.598], [1.297, 8.131, 5.145], [8.366, 6.225, 9.981], [1.694, 9.988, 9.667], [8.597, 4.931, 5.445], [1.796, 1.539, 12.94], [9.425, 5.063, 12.987], [6.689, 2.75, 10.716], [0.085, 3.268, 6.057], [5.323, 8.051, 12.449], [5.563, 6.464, 10.354], [8.351, 9.051, 7.301], [9.152, 0.88, 7.887], [5.559, 10.349, 6.678], [6.004, 1.998, 11.966], [7.98, 3.633, 11.226], [2.138, 6.81, 7.321], [2.088, 1.99, 10.282], [9.647, 9.493, 9.638], [8.851, 2.417, 13.335], [3.47, 6.436, 11.971], [9.245, 4.48, 8.029], [2.243, 1.184, 7.712], [7.773, 6.522, 7.396], [9.197, 3.551, 12.289], [4.482, 7.439, 11.193], [9.147, 3.828, 6.521], [1.614, 5.299, 5.262], [8.788, 5.663, 14.498], [8.038, 7.598, 5.06], [1.598, 0.23, 5.31], [6.657, 4.666, 8.656], [1.607, 3.85, 6.067], [4.051, 5.562, 8.579], [10.165, 6.702, 6.425], [6.602, 9.758, 5.539], [8.922, 2.458, 17.472], [1.216, 6.734, 5.986], [0.54, 7.77, 10.899], [6.914, 7.586, 20.276], [5.014, 9.528, 9.51], [2.69, 1.112, 6.142], [8.9, 9.878, 18.027], [3.001, 9.76, 13.107], [0.509, 9.324, 10.542], [3.894, 8.441, 10.104], [1.694, 2.615, 11.728], [8.066, 5.465, 8.577], [7.323, 2.073, 9.408], [6.37, 9.206, 10.326], [8.619, 6.443, 6.024], [5.19, 9.317, 7.91], [2.451, 5.576, 8.334], [8.099, 9.102, 5.69], [5.617, 3.975, 24.123], [4.147, 7.476, 25.51], [2.852, 2.229, 25.885], [7.277, 5.723, 22.119], [5.294, 9.225, 25.936], [1.622, 2.268, 17.93], [7.697, 4.584, 15.006], [8.147, 3.977, 23.933], [4.142, 0.497, 19.845], [6.734, 5.725, 24.414], [1.483, 2.228, 24.41], [1.805, 5.771, 22.215], [9.874, 4.423, 20.973], [4.301, 9.272, 21.673], [1.484, 9.227, 24.408], [0.738, 5.763, 20.407], [0.045, 2.225, 25.937], [3.046, 0.454, 21.707], [1.939, 7.558, 20.202], [2.852, 9.23, 25.883], [2.851, 5.731, 25.884], [4.147, 0.475, 25.513], [8.176, 3.787, 21.773], [1.734, 2.221, 22.197], [3.186, 3.993, 21.81], [1.758, 9.186, 22.291], [1.914, 4.076, 20.223], [4.454, 7.355, 20.016], [5.613, 9.259, 19.913], [2.897, 7.477, 23.926], [9.333, 9.55, 21.589], [5.292, 5.725, 25.936], [2.117, 9.046, 17.192], [8.102, 5.728, 25.89], [6.958, 3.826, 20.208], [7.74, 2.378, 14.979], [0.367, 3.978, 24.124], [6.919, 9.223, 22.33], [0.368, 7.478, 24.123], [0.046, 9.227, 25.936], [9.398, 7.477, 25.516], [10.084, 9.177, 18.833], [6.898, 2.248, 22.363], [5.786, 5.692, 20.398], [0.927, 5.911, 18.38], [0.497, 9.016, 20.602], [4.146, 3.974, 25.514], [8.147, 0.477, 23.931], [9.92, 7.189, 20.98], [8.103, 2.229, 25.891], [8.149, 7.476, 23.932], [5.409, 2.283, 20.069], [4.403, 5.796, 22.041], [6.734, 2.227, 24.416], [6.65, 0.555, 20.306], [4.472, 4.114, 20.238], [1.373, 7.253, 13.626], [2.897, 0.477, 23.927], [5.619, 0.477, 24.124], [9.4, 0.476, 25.514], [0.368, 0.477, 24.12], [1.482, 5.728, 24.41], [3.277, 7.497, 21.806], [5.294, 2.226, 25.94], [6.735, 9.226, 24.413], [7.918, 0.504, 21.86], [5.621, 7.476, 24.122], [9.397, 3.976, 25.517], [8.103, 9.229, 25.888], [8.162, 7.669, 21.807], [2.894, 3.977, 23.929], [0.044, 5.727, 25.938], [7.471, 7.401, 11.654], [4.222, 2.154, 21.778], [3.137, 0.615, 17.673], [9.217, 1.956, 21.362], [9.752, 3.536, 18.341], [3.626, 7.45, 14.285], [4.856, 2.368, 18.138], [4.867, 9.29, 14.995], [3.22, 4.724, 17.281], [1.051, 4.347, 16.877], [4.172, 5.224, 14.595], [4.828, 0.691, 13.904], [0.835, 9.988, 14.562], [3.675, 1.266, 15.616], [10.068, 5.745, 15.532], [7.363, 9.459, 18.373], [5.064, 7.075, 16.224], [0.444, 10.108, 11.957], [5.32, 4.225, 16.766], [9.121, 1.01, 18.252], [8.98, 9.305, 16.495], [9.591, 2.448, 15.992], [1.17, 5.913, 11.816], [6.598, 5.693, 12.576], [6.547, 8.8, 16.284], [8.368, 7.221, 14.175], [6.891, 0.49, 15.043], [5.733, 2.878, 14.584], [7.37, 2.739, 17.08], [3.372, 7.122, 17.919], [0.497, 2.346, 20.052], [0.404, 8.134, 15.666], [4.987, 4.263, 12.89], [1.567, 0.263, 20.214], [5.692, 5.647, 18.37], [2.173, 6.747, 16.007]]}, "structure_after_r2SCAN": {"cell_angstrom": [10.5, 10.5, 31.0], "elements": "O O O O O O O O O Si O O Si Si O Si Si Si O O O O O O O Si O O O O O Si O O O O O O O O O O Si Si Si O Si O O O Si O O O Si Si O O Si Si Si O Si O Si Si O O Si O Si Si O Hf O O O O O O O Hf Hf O O O Hf Hf O Hf O O O Hf Hf O Hf O O O Hf O O O O O O Hf O O O O Hf O O Hf O Hf Hf O O O O Hf O Hf O O O O O Hf O Hf Hf O Hf Hf O Hf O Hf O O Th O Th O O Th O O O Th O Th O O O O O O Th O O O Th O Th O O O O Th Th Th Th O O O", "tags": "100100010010101110101101110110001101111000110010000000101110111110110000222121121221112121122211111112121211212221111122122112111222221221222122111111111111111111111111111111111111", "positions_angstrom": [[5.311, 3.798, 10.396], [7.977, 2.748, 6.687], [0.426, 9.484, 7.269], [2.587, 3.898, 12.145], [2.584, 2.646, 5.559], [4.185, 0.449, 6.02], [9.515, 9.741, 5.082], [1.713, 5.623, 9.736], [2.039, 4.202, 7.586], [7.746, 1.691, 7.882], [0.13, 3.298, 11.558], [6.371, 1.012, 7.426], [2.559, 0.797, 9.28], [0.568, 9.525, 5.643], [4.795, 9.359, 17.989], [5.333, 5.129, 9.412], [1.45, 10.476, 13.13], [9.56, 9.828, 8.057], [4.134, 0.463, 9.592], [1.297, 8.131, 5.145], [8.372, 6.21, 9.979], [1.68, 9.997, 9.666], [8.597, 4.931, 5.445], [1.767, 1.599, 12.939], [9.423, 5.024, 12.968], [6.652, 2.741, 10.696], [0.085, 3.268, 6.057], [5.297, 8.067, 12.42], [5.551, 6.47, 10.338], [8.351, 9.051, 7.301], [9.152, 0.88, 7.887], [5.559, 10.349, 6.678], [5.936, 1.993, 11.932], [7.931, 3.634, 11.218], [2.138, 6.81, 7.321], [2.097, 2.01, 10.277], [9.621, 9.52, 9.636], [8.78, 2.405, 13.32], [3.449, 6.449, 11.946], [9.245, 4.48, 8.029], [2.243, 1.184, 7.712], [7.773, 6.522, 7.396], [9.157, 3.524, 12.267], [4.469, 7.443, 11.17], [9.147, 3.828, 6.521], [1.614, 5.299, 5.262], [8.761, 5.704, 14.416], [8.038, 7.598, 5.06], [1.598, 0.23, 5.31], [6.657, 4.666, 8.656], [1.607, 3.85, 6.067], [4.051, 5.562, 8.579], [10.165, 6.702, 6.425], [6.602, 9.758, 5.539], [8.886, 2.598, 17.426], [1.216, 6.734, 5.986], [0.477, 7.816, 10.907], [6.873, 7.788, 20.232], [4.998, 9.541, 9.503], [2.69, 1.112, 6.142], [8.856, 10.024, 17.992], [2.934, 9.822, 13.037], [0.478, 9.363, 10.535], [3.882, 8.442, 10.078], [1.66, 2.65, 11.7], [8.066, 5.465, 8.577], [7.313, 2.069, 9.404], [6.352, 9.251, 10.322], [8.619, 6.443, 6.024], [5.19, 9.317, 7.91], [2.451, 5.576, 8.334], [8.099, 9.102, 5.69], [5.592, 4.193, 24.074], [4.123, 7.694, 25.461], [2.827, 2.446, 25.836], [7.234, 5.932, 22.071], [5.269, 9.443, 25.886], [1.58, 2.445, 17.907], [7.648, 4.662, 14.951], [8.122, 4.195, 23.884], [4.077, 0.684, 19.796], [6.709, 5.943, 24.364], [1.458, 2.446, 24.361], [1.759, 5.99, 22.168], [9.816, 4.622, 20.908], [4.248, 9.48, 21.646], [1.46, 9.445, 24.359], [0.674, 5.968, 20.358], [0.021, 2.443, 25.888], [2.996, 0.658, 21.651], [1.89, 7.754, 20.15], [2.828, 9.448, 25.834], [2.826, 5.949, 25.835], [4.123, 0.693, 25.464], [8.12, 3.998, 21.721], [1.678, 2.425, 22.146], [3.146, 4.212, 21.751], [1.707, 9.396, 22.244], [1.859, 4.289, 20.175], [4.406, 7.557, 19.986], [5.56, 9.467, 19.896], [2.873, 7.695, 23.876], [9.264, 9.766, 21.508], [5.268, 5.942, 25.886], [2.061, 9.174, 17.162], [8.077, 5.946, 25.84], [6.905, 4.011, 20.164], [7.671, 2.44, 14.966], [0.342, 4.196, 24.074], [6.864, 9.439, 22.279], [0.344, 7.696, 24.073], [0.021, 9.445, 25.886], [9.374, 7.695, 25.466], [10.042, 9.315, 18.788], [6.847, 2.461, 22.327], [5.761, 5.89, 20.336], [0.868, 6.101, 18.329], [0.445, 9.21, 20.564], [4.122, 4.192, 25.464], [8.123, 0.695, 23.882], [9.882, 7.396, 20.972], [8.079, 2.447, 25.841], [8.124, 7.694, 23.882], [5.343, 2.491, 19.994], [4.362, 5.996, 22.002], [6.71, 2.445, 24.366], [6.58, 0.776, 20.265], [4.421, 4.327, 20.183], [1.346, 7.305, 13.588], [2.872, 0.695, 23.878], [5.595, 0.695, 24.074], [9.375, 0.693, 25.465], [0.344, 0.695, 24.07], [1.458, 5.946, 24.36], [3.231, 7.693, 21.759], [5.269, 2.444, 25.891], [6.711, 9.444, 24.364], [7.853, 0.723, 21.805], [5.597, 7.694, 24.073], [9.373, 4.194, 25.468], [8.078, 9.447, 25.839], [8.111, 7.886, 21.756], [2.87, 4.195, 23.88], [0.02, 5.945, 25.889], [7.476, 7.452, 11.635], [4.161, 2.363, 21.706], [3.075, 0.769, 17.623], [9.144, 2.171, 21.301], [9.702, 3.693, 18.287], [3.589, 7.506, 14.262], [4.779, 2.549, 18.074], [4.82, 9.361, 14.882], [3.195, 4.926, 17.277], [1.044, 4.479, 16.862], [4.176, 5.295, 14.558], [4.731, 0.785, 13.857], [0.758, 10.064, 14.518], [3.58, 1.372, 15.57], [10.002, 5.835, 15.49], [7.318, 9.652, 18.377], [4.963, 7.21, 16.222], [0.382, 10.195, 11.92], [5.277, 4.423, 16.706], [9.104, 1.152, 18.211], [8.9, 9.412, 16.468], [9.543, 2.545, 15.945], [1.124, 5.955, 11.799], [6.601, 5.712, 12.538], [6.438, 8.979, 16.302], [8.39, 7.248, 13.993], [6.804, 0.567, 15.04], [5.678, 2.948, 14.537], [7.324, 2.859, 17.056], [3.263, 7.289, 17.926], [0.438, 2.543, 20.04], [0.342, 8.226, 15.643], [4.963, 4.333, 12.824], [1.504, 0.461, 20.16], [5.703, 5.827, 18.332], [2.114, 6.873, 15.971]]}, "run_times": ["melt and quench of 2 cells with the learned potential PET-MAD, 64 runs (180 atoms): 2,198 to 5,347 s each on 4 vCPUs (AMD EPYC, Intel Xeon).", "r²SCAN relaxation, 127 runs (180 atoms): 214 to 1,680 s each on 16 vCPUs (AMD EPYC, Intel Xeon).", "HSE06 single point, 4 runs (180 atoms): 546 to 1,137 s each on 16 vCPUs (AMD EPYC, Intel Xeon)."]}